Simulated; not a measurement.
{"title": "A matched pair for the selective deposition of Ru: RuCp₂, with no inhibitor, on Ru(0001) and on hydroxylated Si₃N₄", "precursor": "RuCp₂ [bis(cyclopentadienyl)ruthenium]", "co-reactant": "H₂ [hydrogen]", "series": ["Selective deposition: each precursor, with no inhibitor, on two surfaces. The first is bare Ru(0001), and the second is β-Si₃N₄(0001) with 6.0 OH and 6.0 NH per nm²", "Selective deposition: RuCp₂ [bis(cyclopentadienyl)ruthenium], with no inhibitor, on two surfaces. The first is bare Ru(0001), and the second is each member in turn"], "method": "Plane-wave PAW DFT, on periodic slabs. Learned potentials quenched any glass and proposed the poses and paths, and r²SCAN+rVV10 refined the lowest, so it gives the structures, bond lengths and charges. The other functionals' energies are single points on those structures, with hybrids only where the slab has a gap. A lower pose or path may exist, and only a few sorts of first reaction were searched.", "known_errors": "Such calculations failed our test of whether they predict a measured selectivity. A kinetic rule, which we fixed beforehand, turned their energies into a call of growth on one surface, on the other, or with no selectivity. It was right for 22 of 50 published cases (44%), where always saying “no selectivity” is right for 25. Of the 25 selective cases it got 6 and had 3 backwards, and it called 9 of the other 25 selective. Where all the functionals agreed it was right for 19 of 38. On 24 further cases it got 11, as does that same guess. This tests the slabs, the energies and that rule together, and says nothing of any one energy's accuracy. The simpler comparisons of rates that are given here weren't tested themselves, and neither they nor the methods' agreement should be read as a forecast of whether or where a film grows. Each surface is one small, ideal patch, which is taken to stay as it is. A rate is that of the most reactive site that was found, however scarce, so a face with few such sites can seem as reactive as one with many. Steps, grain boundaries, dirt, later reactions, the precursor's decomposition in the gas and the growth of nuclei are left out, so a ratio of first steps' rates isn't a film's selectivity. This method's transition states missed our check against measurements: r²SCAN+rVV10 put 18 of 19, mostly of small molecules on silicon and metals, lower against the gas than experiments do, and was off by 0.38 eV on average (76% of their mean size, or 3.7 decades in a rate at 250 °C), and rev-vdW-DF2 by 0.30 eV (59%). A second check judged r²SCAN+rVV10's mean errors by pass marks that we fixed beforehand. Its measurements are mostly of small molecules, and its desorptions mostly of weakly bound ones, near 200 K. The 55 free-energy barriers to desorption from metals were 22% off, mostly too high, which passes, but is no better than guessing one value for all (rev-vdW-DF2 was 30% off, mostly too low, and misses). Without Au and Ag r²SCAN+rVV10's error is 32%, which would miss. The 31 on bare oxides and graphite were 18% off, which passes (rev-vdW-DF2 was 29% off, and misses). The 20 prefactors of desorption were 1.5 decades off, mostly too high, which only just passes, but is no better than guessing one value for all. The 16 free-energy barriers to a first reaction on metals were 26% off, mostly too low, which misses (rev-vdW-DF2 was 26% off, mostly too low, and misses). The 14 free-energy barriers to a layer's decomposition on metals were 51% off, mostly too high, which misses, and is no better than guessing one value for all (rev-vdW-DF2 was 50% off, and misses). The worst was four times too high, in a perfect layer that left its fragments no free site, and 3 more layers gave no value. The 10 chances that a precursor reacts at a collision were 4.2 decades off, too high in 8, which misses, and is no better than guessing one value for all (rev-vdW-DF2 was 4.0 decades off, too high in 8, and misses). About half of those references are our estimates from the dose that saturates a face, whereas the calculation is for its best site. The 12 chances that H₂ or CH₄ reacts at a collision with a metal were 1.6 decades off, too high in 12, which passes (rev-vdW-DF2 was 1.0 decades off, too high in 10, and passes). The 43 full layers' densities were 27% off, which misses. On metals the outcome was right for 42 of 43 molecules that react on heating, and 18 of 27 that leave whole, which misses. Another 5 of its slowest cases hadn't ended. No rate was checked for a precursor of Mo, Ru or Hf, on a native oxide, or for any precursor on a layer. The hydroxylated Si₃N₄ slab isn't in its lowest form. The values here count from the slab as it was prepared, unless they say otherwise.", "definitions": "Energies are electronic ones, in eV, with no zero-point term. A binding energy, a top and a reaction energy count from the surface and the molecule apart, and are negative where they lie lower. A reaction's top is its highest saddle, or what stands in for one, and its products may lie higher still. Its barrier is that top above the whole molecule's bound state, as it's given. No barrier was searched between that state and the gas or a path's start, so the desorption barrier is taken as the binding's size. A reaction's values are those of the site where its path was followed, and its product may lie lower at another. A table of the fastest reaction's rates takes each method's own fastest at each temperature. A star marks what is bound to the surface, and ·H a molecule or ligand that has taken up a hydrogen.", "rates": {"about": "Rates are by transition-state theory, from each named method's energies on r²SCAN+rVV10's structures, with a value for each temperature. The spread is the range of the methods' logarithms. rev-vdW-DF2 and optB88-vdW are close kin, so their agreement shows little. Gases are ideal, with their translation, rigid rotation, symmetry number and spin. Calculated vibrations are r²SCAN+rVV10's harmonic ones, of the whole molecule and of the surface's light atoms that it engages. A small imaginary one counts as real, and any under 50 cm⁻¹ is raised to that. Estimated vibrations come from a rule of ours, which turns a gas's rigid motions into soft vibrations and is fitted to calculated ones, so their prefactors are only typical ones. On 919 calculated states, most of them outside that fit, it misses the free energy's thermal part by 12% on average (about 13-fold in a rate at 280 °C), and by far more with bulky ligands, so it's shifted to match a like calculated state where there is one. Every site is taken to cover 0.2 nm², to match the calculated one, to ignore its neighbours and to trap each molecule that strikes it while it's empty. Desorption follows from that by detailed balance. “At once” marks a constant over kT/h, about 10¹³ s⁻¹, where this theory fails and no spread is given. A reaction's rate is how fast an unreacted site is converted for good, if that were its only reaction. A product can fall back until its by-product leaves, or until a further step uses it up, which is assumed to take a second. Only the time that a site spends unreacted is counted, so a rate can exceed that step's. An H atom that splits off an arriving molecule on a metal is assumed not to return. The rate includes the wait for a molecule, so it can't exceed the collisions, and methods that all reach that limit may still differ on the barrier. Tunnelling, other conformers and a weakly bound molecule's free gliding are left out, so the spread isn't the whole error. These are single steps on an ideal face, and not rates of growth.", "celsius": [150, 250, 350], "pressures_Pa": {"precursor": 10, "co-reactant": 100}}, "surfaces": {"Ru(0001)": {"is": "bare Ru(0001)", "work_function_eV": {"r²SCAN+rVV10": 5.15}}, "hydroxylated Si₃N₄": {"is": "β-Si₃N₄(0001) with 6.0 OH and 6.0 NH per nm²", "note": "The crystal's own narrow channels run straight through the slab, to its held back. Its lowest empty level lies at its back.", "slab's_band_edges_from_the_vacuum_eV": {"r²SCAN+rVV10": {"highest_filled": -6.61, "lowest_empty": -1.92}, "HSE06-D3(BJ)": {"highest_filled": -7.25, "lowest_empty": -2.17}}}}, "precursor_on_the_clean_surfaces": {"Ru(0001)": {"cell": "1.01 nm², 64 atoms before the gas, 3×3 k-points and 510 eV", "doubts": ["Some of these results are doubtful; see the notes after them."], "whole_molecule": {"held_by": "3 bonds between its Ru and the face's Ru and 6 bonds between its C and the face's Ru", "shortest_distances_Å": {"its Ru to the face's Ru": 2.47, "its C to the face's Ru": 2.13}, "its_most_stretched_bond": "Ru–C, by 111%", "bader_charge_of_the_bound_molecule_e": -0.47, "binding_energy_eV": {"r²SCAN+rVV10": -2.71, "rev-vdW-DF2": -2.33, "optB88-vdW": -2.21, "spread": "0.50 eV (18%)"}, "vibrations": "calculated"}, "fastest_reaction_by_r²SCAN+rVV10_at_250_C": {"equation": "RuCp₂ → C₁₀H₉Ru* + H*, by C–H scission", "doubts": ["Some of these results are doubtful; see the notes after them."], "sort": "scission of one of its C–H bonds", "lengths_at_its_top_Å": {"C–H, parting": 1.55}, "bader_charge_of_the_gas's_atoms_at_its_end_e": -0.76, "vibrations": "calculated", "log10_prefactor_per_second_at_250_C": 12.5, "notes_on_the_results": {"doubts": ["By r²SCAN+rVV10 at 250 °C its H could return within a second, so its rate holds only if that H is carried off."]}}, "log10_rate_of_the_fastest_reaction_per_site_per_second": {"r²SCAN+rVV10": [4.2, 4.2, 4.1], "rev-vdW-DF2": [4.2, 4.2, 4.1], "optB88-vdW": [4.2, 4.2, 4.1], "spread": [0.0, 0.0, 0.0]}, "notes_on_the_results": {"doubts": ["The bound molecule comes within 2.9 Å of its periodic image, so its energy includes that contact.", "The bound molecule has a bond far longer than in the gas (Ru–C, by 111%), so it's only loosely called whole. Its binding, and the barriers that count from it, are those of a molecule that has already opened or partly come apart."]}}, "hydroxylated Si₃N₄": {"cell": "1.50 nm², 150 atoms before the gas, 1×1 k-points and 540 eV", "whole_molecule": {"held_by": "no bond or hydrogen bond, going by distances", "shortest_distances_Å": {"its Ru to the face's H": 2.59}, "bader_charge_of_the_bound_molecule_e": 0.07, "binding_energy_eV": {"r²SCAN+rVV10": -0.68, "rev-vdW-DF2": -0.55, "optB88-vdW": -0.76, "HSE06-D3(BJ)": -0.71, "ωB97M-V": -0.76, "spread": "0.21 eV (31%)"}, "vibrations": "calculated", "desorption": {"log10_prefactor_per_second_at_250_C": 16.7, "log10_rate_constant_per_second": {"r²SCAN+rVV10": [10.1, 11.3, 12.2], "rev-vdW-DF2": [11.7, 12.6, "at once"], "optB88-vdW": [9.1, 10.6, 11.5], "HSE06-D3(BJ)": [9.7, 11.0, 11.9], "ωB97M-V": [9.1, 10.6, 11.6], "spread": [2.6, 2.0, null]}}}, "fastest_reaction_by_r²SCAN+rVV10_at_250_C": {"equation": "O–H* + RuCp₂ → O–Ru(C₅H₅)* + CpH", "sort": "exchange of its C₅H₅ with the face's O–H", "lengths_at_its_top_Å": {"O–H, parting": 1.95, "H–C, forming": 1.12, "Ru–O, forming": 2.85}, "reaction_energy_with_the_by_product_in_the_gas_eV": {"r²SCAN+rVV10": 2.13, "rev-vdW-DF2": 2.03, "optB88-vdW": 1.77, "HSE06-D3(BJ)": 2.15, "ωB97M-V": 2.18, "spread": "0.41 eV (19%)"}, "desorption_barrier_of_the_by_product_eV": {"r²SCAN+rVV10": 1.65, "rev-vdW-DF2": 1.49, "optB88-vdW": 1.51, "HSE06-D3(BJ)": 1.47, "ωB97M-V": 1.48, "spread": "0.18 eV (11%)"}, "vibrations": "calculated", "log10_prefactor_per_second_at_250_C": 12.6}, "log10_rate_of_the_fastest_reaction_per_site_per_second": {"r²SCAN+rVV10": [-19.5, -14.7, -11.5], "rev-vdW-DF2": [-18.3, -13.8, -10.8], "optB88-vdW": [-15.2, -11.3, -8.7], "HSE06-D3(BJ)": [-19.7, -14.9, -11.8], "ωB97M-V": [-20.1, -15.3, -12.3], "spread": [4.9, 4.0, 3.6]}, "other_reactions": [{"equation": "N–H* + RuCp₂ → N–Ru(C₅H₅)* + CpH", "doubts": ["Some of these results are doubtful; see the notes after them."], "r²SCAN+rVV10": {"reaction_energy_with_the_by_product_in_the_gas_eV": 2.21}, "notes_on_the_results": {"doubts": ["Another proposed path, which might be lower, came to nothing in DFT.", "A stretch of its way has no located saddle, and a higher one may lie there."]}}]}}, "co_reactant_on_the_clean_surface": {"Ru(0001)": {"cell": "1.01 nm², 64 atoms before the gas, 3×3 k-points and 510 eV", "doubts": ["Some of these results are doubtful; see the notes after them."], "whole_molecule": {"held_by": "2 bonds between its H and the face's Ru", "shortest_distances_Å": {"its H to the face's Ru": 1.7}, "its_most_stretched_bond": "H–H, by 28%", "bader_charge_of_the_bound_molecule_e": -0.07, "binding_energy_eV": {"r²SCAN+rVV10": -0.68, "rev-vdW-DF2": -0.51, "optB88-vdW": -0.43, "spread": "0.25 eV (37%)"}, "vibrations": "calculated", "desorption": {"log10_prefactor_per_second_at_250_C": 14.7, "log10_rate_constant_per_second": {"r²SCAN+rVV10": [7.1, 8.5, 9.5], "rev-vdW-DF2": [9.1, 10.2, 10.9], "optB88-vdW": [10.1, 11.0, 11.6], "spread": [3.0, 2.5, 2.1]}}}, "fastest_reaction_by_r²SCAN+rVV10_at_250_C": {"equation": "H₂ → H* + H*", "doubts": ["Some of these results are doubtful; see the notes after them."], "sort": "scission of its H–H bond", "lengths_at_its_top_Å": {"H–H, parting": 1.17}, "bader_charge_of_the_gas's_atoms_at_its_end_e": -0.56, "barrier_eV": {"r²SCAN+rVV10": 0.02, "rev-vdW-DF2": 0.03, "optB88-vdW": 0.04, "spread": "0.02 eV"}, "top_eV": {"r²SCAN+rVV10": -0.66, "rev-vdW-DF2": -0.48, "optB88-vdW": -0.38, "spread": "0.28 eV (42%)"}, "reaction_energy_eV": {"r²SCAN+rVV10": -1.38, "rev-vdW-DF2": -1.17, "optB88-vdW": -1.04, "spread": "0.34 eV (25%)"}, "vibrations": "calculated", "notes_on_the_results": {"doubts": ["By r²SCAN+rVV10 at 250 °C its H could return within a second, so its rate holds only if that H is carried off."]}}, "log10_rate_of_the_fastest_reaction_per_site_per_second": {"r²SCAN+rVV10": [6.3, 6.2, 6.2], "rev-vdW-DF2": [6.3, 6.2, 6.2], "optB88-vdW": [6.3, 6.2, 6.2], "spread": [0.0, 0.0, 0.0]}, "notes_on_the_results": {"doubts": ["The bound molecule has a bond far longer than in the gas (H–H, by 28%), so it's only loosely called whole."]}}}, "co_reactant_on_what_the_precursor_leaves_at_250_C": {"hydroxylated Si₃N₄": {"the_fragment": "It's the product of O–H* + RuCp₂ → O–Ru(C₅H₅)* + CpH. The fragment is taken as given. By r²SCAN+rVV10 at 250 °C and 10 Pa it forms at 10^-14.7 s⁻¹ for each site. An atom that is called the face's may be the fragment's.", "cell": "1.50 nm², 160 atoms before the gas, 1×1 k-points and 540 eV", "whole_molecule": {"held_by": "2 bonds between its H and the face's Ru", "shortest_distances_Å": {"its H to the face's Ru": 1.73}, "its_most_stretched_bond": "H–H, by 15%", "bader_charge_of_the_bound_molecule_e": -0.02, "binding_energy_eV": {"r²SCAN+rVV10": -0.58, "rev-vdW-DF2": -0.5, "optB88-vdW": -0.45, "HSE06-D3(BJ)": -0.64, "ωB97M-V": -0.57, "spread": "0.19 eV (33%)"}, "vibrations": "calculated", "desorption": {"log10_prefactor_per_second_at_250_C": 15.3, "log10_rate_constant_per_second": {"r²SCAN+rVV10": [9.6, 10.7, 11.4], "rev-vdW-DF2": [10.5, 11.4, 12.1], "optB88-vdW": [11.1, 11.9, 12.4], "HSE06-D3(BJ)": [8.9, 10.1, 10.9], "ωB97M-V": [9.7, 10.8, 11.5], "spread": [2.2, 1.8, 1.5]}}}, "fastest_reaction_by_r²SCAN+rVV10_at_250_C": {"equation": "Ru(C₅H₅)* + H₂ → RuH(C₅H₅)* + H*, with that H on an atom that held the fragment", "doubts": ["Some of these results are doubtful; see the notes after them."], "sort": "scission of its H–H bond across the fragment's bond to the face", "lengths_at_its_top_Å": {"H–H, parting": 1.1, "H–O, forming": 1.23, "Ru–H, forming": 1.75}, "bader_charge_of_the_gas's_atoms_at_its_end_e": 0.21, "barrier_eV": {"r²SCAN+rVV10": 0.99, "rev-vdW-DF2": 1.05, "optB88-vdW": 1.06, "HSE06-D3(BJ)": 1.03, "ωB97M-V": 1.0, "spread": "0.07 eV (7%)"}, "top_eV": {"r²SCAN+rVV10": 0.42, "rev-vdW-DF2": 0.55, "optB88-vdW": 0.61, "HSE06-D3(BJ)": 0.39, "ωB97M-V": 0.43, "spread": "0.22 eV (52%)"}, "reaction_energy_eV": {"r²SCAN+rVV10": -0.19, "rev-vdW-DF2": -0.04, "optB88-vdW": 0.01, "HSE06-D3(BJ)": -0.28, "ωB97M-V": -0.27, "spread": "0.29 eV (153%)"}, "vibrations": "calculated", "log10_prefactor_per_second_at_250_C": 12.7, "notes_on_the_results": {"doubts": ["An approximate top stands in for its transition state, so its rate is rough. By r²SCAN+rVV10 at 250 °C its product mostly falls back, so its rate rests on the assumed further step, and would be higher if that is quicker.", "Its saddle is DFT's version of a proposed path's top, and wasn't joined to the reactants and the product, so a higher one may lie on the way.", "Its reaction energy is that of a lower form of the product, to which no way was calculated."]}}, "log10_rate_of_the_fastest_reaction_per_site_per_second": {"r²SCAN+rVV10": [-9.4, -9.6, -9.7], "rev-vdW-DF2": [-11.2, -11.0, -10.9], "optB88-vdW": [-11.7, -11.4, -11.2], "HSE06-D3(BJ)": [-8.3, -8.7, -8.9], "ωB97M-V": [-8.5, -8.8, -9.0], "spread": [3.4, 2.7, 2.3]}, "other_reactions": [{"equation": "Ru(C₅H₅)* + H₂ → RuH* + CpH", "r²SCAN+rVV10": {"reaction_energy_with_the_by_product_in_the_gas_eV": 2.64, "the_same_with_the_product_settled_to_a_lower_form_which_the_rates_do_not_use_eV": 2.22}, "notes_on_the_results": {"doubts": ["No path was found."]}}]}}, "comparison": {"about": "These are calculated steps on ideal slabs, and no forecast of whether or where a film grows, even where the methods agree. A rule that we built on such steps called 22 of 50 published cases of selective deposition rightly (44%), where always saying “no selectivity” gets 25. What follows comes from the same states as the rates above. The precursor's uptake is how often an empty site gains it for at least a second. Where the bound molecule stays that long, every collision is assumed to count, less any that a calculated saddle before that state turns back. Otherwise it's the collisions times the chance of its likeliest reaction that leaves its central atom there. It has a range where a product can fall back or carry that atom off, or where the whole molecule, if it ignored its neighbours, would fill most sites but leaves within a second, as the further step that uses that state up takes a second or no time. Where r²SCAN+rVV10 has a by-product leave within that second, its calculated exit is the further step, and gives no range.", "log10_of_the_precursor's_uptake_on_Ru(0001)_over_that_on_hydroxylated Si₃N₄": {"r²SCAN+rVV10": [23.7, 18.9, 15.7], "rev-vdW-DF2": [22.5, 18.0, 14.9], "optB88-vdW": [19.5, 15.5, 12.8], "spread": [4.2, 3.4, 2.9]}, "at_250_C": "By r²SCAN+rVV10, on Ru(0001) the precursor binds by 2.7 eV and stays, and is assumed to be taken up at every collision, which is an upper limit, as any barrier on its way in is left out. On Ru(0001) its bound state already has a bond far longer than in the gas, and so is partly reacted. On hydroxylated Si₃N₄ the precursor is taken up by reacting (O–H* + RuCp₂ → O–Ru(C₅H₅)* + CpH), at under 10^-10 s⁻¹. Its calculated uptake is at least tenfold faster on Ru(0001) by all 3 methods."}}